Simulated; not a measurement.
{"formula": "Sr4AlNbO8", "space_group": "P2_1/c", "property": "electronic permittivity and Born charges", "method": {"name": "HSE06 perturbation theory, with the ions held, on the structure from r²SCAN", "program": "dft", "known_error": "In our tests of HSE06 on 19 crystals without moments, the electronic permittivity was typically 2% from the measured one, and at worst 35% too low."}, "notes": ["The indices and the reflectance, at normal incidence, hold well below the gap and above the vibrations, and the polarisability is by Clausius and Mossotti's relation. A single permittivity is a mean over directions, and the single index and the reflectance follow from the mean electronic permittivity. The principal indices are listed lowest first, and the birefringence is their spread.", "Tensors have x along a and y in the plane of a and b, and a Born tensor is that of the atom at its site's listed position, with a row for each direction of the field. An element's sites are numbered in the structure's order.", "The structure's stability wasn't tested in HSE06.", "The remaining notes are on the crystal's structure and ground state.", "In a wide-gap oxide of Ti, V, Nb, Ta, Mo or W, the gap in r²SCAN is typically 0 to 15% below the measured edge of absorption, by our tests."], "values": {"electronic_permittivity": 3.48, "refractive_index": 1.86, "principal_refractive_indices": [1.854, 1.863, 1.876], "birefringence": 0.022, "reflectance_below_the_gap": 0.091, "electronic_polarisability_Å3_per_formula_unit": 22.0, "electronic_permittivity_tensor": [[3.44, 0, -0.01], [0, 3.52, 0], [-0.01, 0, 3.47]], "born_charges_e": [{"site": "Sr1", "mean": 2.41, "tensor": [[2.08, 0.15, -0.01], [0.15, 2.59, 0.08], [0.05, 0.04, 2.56]]}, {"site": "Sr2", "mean": 2.47, "tensor": [[2.34, 0.01, -0.13], [0.04, 2.2, -0.07], [-0.07, -0.08, 2.86]]}, {"site": "Sr3", "mean": 2.46, "tensor": [[2.82, 0.07, 0.24], [0.05, 2.44, -0.11], [0.09, 0.01, 2.11]]}, {"site": "Sr4", "mean": 2.71, "tensor": [[2.85, 0.02, 0], [0.08, 2.56, -0.01], [0.03, 0.02, 2.73]]}, {"site": "Al", "mean": 2.57, "tensor": [[2.53, 0, 0.09], [0.03, 2.33, 0.01], [0.07, -0.07, 2.85]]}, {"site": "Nb", "mean": 6.06, "tensor": [[5.8, 0.05, -0.3], [0.12, 6.8, 0.05], [-0.29, 0.15, 5.56]]}, {"site": "O1", "mean": -2.72, "tensor": [[-2.72, 1.41, 0.84], [1.54, -3.55, -0.87], [0.79, -0.72, -1.9]]}, {"site": "O2", "mean": -2.33, "tensor": [[-2.37, -0.02, -0.76], [-0.03, -1.7, -0.04], [-0.88, -0.03, -2.91]]}, {"site": "O3", "mean": -2.18, "tensor": [[-1.97, -0.02, 0.06], [-0.06, -1.93, 0.21], [0.1, 0.2, -2.64]]}, {"site": "O4", "mean": -2.21, "tensor": [[-2.0, -0.07, 0.02], [-0.01, -2.33, 0], [0.01, -0.09, -2.29]]}, {"site": "O5", "mean": -2.37, "tensor": [[-2.26, 0.68, 0.62], [0.66, -2.75, -0.69], [0.51, -0.6, -2.11]]}, {"site": "O6", "mean": -2.39, "tensor": [[-2.38, -0.8, 0.41], [-0.78, -2.99, 0.53], [0.31, 0.48, -1.8]]}, {"site": "O7", "mean": -2.31, "tensor": [[-2.24, 0.17, -1.11], [0.17, -1.77, 0.25], [-0.74, 0.2, -2.92]]}, {"site": "O8", "mean": -2.15, "tensor": [[-2.47, 0.27, 0.04], [0.27, -1.89, -0.06], [0.03, -0.11, -2.08]]}]}, "structure": {"cell": {"a": 7.175, "b": 5.821, "c": 19.715, "beta": 97.55}, "sites": [["Sr", "4e", 0.0019, 0.2499, 0.3651], ["Sr", "4e", 0.2115, 0.2205, 0.5463], ["Sr", "4e", 0.3611, 0.7162, 0.7906], ["Sr", "4e", 0.4738, 0.7516, 0.0966], ["Al", "4e", 0.2321, 0.7163, 0.4428], ["Nb", "4e", 0.1609, 0.2406, 0.7111], ["O", "4e", 0.0026, 0.5108, 0.7442], ["O", "4e", 0.049, 0.7099, 0.8747], ["O", "4e", 0.1604, 0.699, 0.0219], ["O", "4e", 0.2526, 0.0844, 0.9431], ["O", "4e", 0.2885, 0.0333, 0.1617], ["O", "4e", 0.2964, 0.5097, 0.1786], ["O", "4e", 0.3212, 0.2239, 0.2948], ["O", "4e", 0.439, 0.6589, 0.9216]], "relaxed_in": "r²SCAN", "starting_structure": "a calculated one from the Materials Project"}, "ground_state": {"method": "r²SCAN", "program": "dft", "energy_above_hull_meV_per_atom": 5, "magnetic_order": "none"}, "run_times": {"this_property": ["HSE06 single point (56 atoms, 6 k-points): 42 s on 16 vCPUs (Intel Xeon).", "HSE06 DFPT permittivity and Born charges with their ground state (56 atoms, 6 k-points, further k-points of its own for the field's response): 2.5 min on 32 vCPUs (AMD EPYC).", "Together these used 90 vCPU-minutes."]}}